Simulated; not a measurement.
{"fragment": "CH3CHCC", "formula": "C4H4", "face": "CoSi₂(110)", "about": "Part of a network of reactions for the thermal atomic layer deposition of CoSi2 on itself. The slab was cut from the crystal at rev-vdW-DF2's lattice (a = 5.349 Å), and is 7.6 Å thick, with its lowest 60% of atoms held and Co and Si outermost. In rev-vdW-DF2 its surface energy is 16% above that of the lowest face that was tried, (111), at chemical potentials midway between those of the film's equilibria with its two neighbouring solids. In rev-vdW-DF2's tests of this slab with Cl, CO and an adatom, a finer k-mesh than the energies' moved an energy of adsorption by up to 0.03 eV (1.8%), a wider cell (where the site was the same) by 0.02 eV (1.3%), and more held layers by 0.03 eV (1.8%), where the percentages are of those energies' mean size.", "method": "Plane-wave PAW DFT. rev-vdW-DF2 made the structures and vibrations, from starts that learned potentials proposed, and r²SCAN+rVV10, optB88-vdW and RPBE are single points on those structures. optB88-vdW is close kin to rev-vdW-DF2, so their agreement shows little, and RPBE has no dispersion, so it binds large fragments too weakly. A star marks what is adsorbed. Each fragment is alone in its cell on a clean face, where a film that grows is crowded and rough. Energies are electronic, with no zero-point energy unless they say so. The slab is Co30Si60, with its lowest 54 atoms held, in a cell of 1.21 nm² by 25 Å, with a dipole correction. Its k-mesh is 2×2 shifted for structures and 3×3 shifted for energies, which are extrapolated from a Gaussian smearing of 0.2 eV. Each energy had a search for lower electronic states. rev-vdW-DF2's also tested for a magnet, and the other methods have spin only where it found one. Free molecules and solids were relaxed in rev-vdW-DF2 too, in cells and meshes of their own, and each method has one cutoff for them and the slab. Atoms count as bonded within 1.22 times the sum of their covalent radii plus 0.1 Å, and hollows of different stacking aren't told apart. Wavenumbers are with the slab held still, so by the reduced mass the stretch of a bond to one of its atoms is too low, by up to about half where that atom is much the lighter.", "search": "The learned potential PET-MAD relaxed 112 starts, which were made by docking it at random sites. It then tried 64 changes to the lowest. Another learned potential relaxed 144 more starts. DFT relaxed 5 of the proposed structures.", "known_errors": ["Against 9 binding energies of H, O and small molecules on Ru, Rh and Ir, derived from measurements, the mean absolute error was 0.33 eV (29% of the mean size) in rev-vdW-DF2, 0.49 (43%) in r²SCAN+rVV10, 0.33 (29%) in optB88-vdW and 0.29 (25%) in RPBE. In rev-vdW-DF2, all of them were too strong. RPBE's error is mostly that of NH₃ and two alkanes, which it binds too weakly or not at all. In rev-vdW-DF2, 7 differences between them of over 0.2 eV (0.61 on average) were 25% off, and 100% had the right sign. So rev-vdW-DF2 missed our pass mark (0.2 eV and 25%, with differences under 50% off and 85% right in sign). Trends between faces are barely tested. No measured case had a halogen, a precursor or a large ligand, or was on Mo or a compound.", "A random 75 early fragments were searched again, about three times as hard and from another seed. In rev-vdW-DF2 that found a state over 0.1 eV lower (3% of a mean formation energy) in 6 of them, by at most 0.8 eV. The larger ones among them had had about 50 to 65 starts on PET-MAD, where later ones have 112."], "formation_energy_eV": {"reaction": "4 CH4(g) → CH3CHCC* + 6 H2(g)", "rev-vdW-DF2": 4.61, "r²SCAN+rVV10": 5.09, "optB88-vdW": 4.55, "RPBE": 5.88, "range": "1.33 eV, 26% of their mean size (0.54 eV without RPBE)", "signs": "agree"}, "in_rev-vdW-DF2": {"bonded": "C to 1 Co and 2 Si; C to 1 Si (×2)", "bonds_to_the_slab_Å": {"C1–Si(s)": [1.88, 2.39], "C1–Co(s)": [1.92], "C2–Si(s)": [1.91], "C3–Si(s)": [2.0]}, "own_bonds_Å": {"C1–C2": 1.34, "C2–C3": 1.46, "C3–H4": 1.11, "C3–C5": 1.53, "C5–H6": 1.1, "C5–H7": 1.1, "C5–H8": 1.1}, "bader_charge_e": -1.93, "bader_charges_e": {"C1": -0.9, "C2": -0.63, "C3": -0.47, "H4": 0.02, "C5": 0.03, "H6": 0.0, "H7": 0.0, "H8": 0.01}, "work_function_eV": {"clean": 5.09, "with_it": 4.85}, "d_band_centre_of_the_bonded_atoms_when_clean_eV": -1.17, "largest_move_of_a_slab_atom_Å": 0.42, "poses_and_their_eV_above_it_on_the_structures_mesh": [["C to 1 Co and 2 Si; C to 1 Si (×2)", 0.0], ["C to 1 Co and 1 Si (×2); C to 1 Si", 0.07], ["C to 1 Co and 1 Si (×2); C to 1 Si", 0.08], ["C to 1 Co and 1 Si; C to 1 Si (×2)", 0.12]], "structure_Å": "C1 0.00 0.00 1.02; C2 -0.17 -1.29 1.32; C3 -1.22 -2.17 1.82; H4 -2.07 -1.60 2.26; C5 -0.79 -3.31 2.74; H6 0.06 -3.86 2.31; H7 -1.61 -4.02 2.90; H8 -0.47 -2.91 3.72; Co(s) 1.54 0.50 -0.02; Si(s) 1.04 -1.87 -0.05; Si(s) -0.65 1.60 0.25; Si(s) -1.79 -2.83 0.02"}, "run_times": ["a search for a fragment's poses with the learned potential PET-MAD (98 atoms): 916 s on 16 vCPUs (AMD EPYC).", "relaxations with a learned potential, and not DFT (98 atoms): 22 s on one shared H100.", "rev-vdW-DF2 relaxation of a slab, 6 runs (90 to 98 atoms): 25 to 230 s each on 16 vCPUs (AMD EPYC, Intel Xeon).", "rev-vdW-DF2 single point on a slab, with a search for lower electronic states, 4 runs (90 to 98 atoms): 59 to 538 s each on 16 vCPUs (AMD EPYC, Intel Xeon).", "r²SCAN+rVV10 single point on a slab, with a search for lower electronic states, 2 runs (90 to 98 atoms): 128 to 132 s each on 16 vCPUs (AMD EPYC).", "optB88-vdW single point on a slab, with a search for lower electronic states, 2 runs (90 to 98 atoms): 49 to 154 s each on 16 vCPUs (AMD EPYC, Intel Xeon).", "RPBE single point on a slab, with a search for lower electronic states, 2 runs (90 to 98 atoms): 38 to 175 s each on 16 vCPUs (AMD EPYC, Intel Xeon).", "rev-vdW-DF2 force constants of an adsorbate by finite differences in the DFT code, 2 runs (98 atoms): 427 to 1,155 s each on 16 vCPUs (Intel Xeon)."]}